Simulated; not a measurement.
{"formula": "CsCoFe2Cl8", "space_group": "P-1", "property": "Bader charges", "method": {"name": "r²SCAN+U+rVV10 (U = 2.3 eV on Co and 2.5 eV on Fe), with Bader's analysis of the density", "program": "our DFT code", "known_error": "In our tests on over 100 crystals, our DFT code's and VASP's mean charges of an element differed by 0.01 e in the median, and by about 0.3 e at most, in perchlorates, where our DFT code's match a calculation with all the electrons."}, "notes": ["A Bader charge is not an oxidation state: in a salt it's usually smaller, and in an alloy it also counts how the atoms share the space.", "Our own script averages the atoms' charges, and gives any maximum of the density on a bond between two like atoms of a non-metal or metalloid to those atoms.", "Electrons between the atoms, as in an electride, count as an atom's unless the density has a maximum there.", "The remaining notes are on the crystal's structure and ground state.", "The crystal's structure is within 0.1 Å of space group C2/m.", "r²SCAN+U+rVV10 can choose the wrong magnetic order, or give one to a crystal that really has none.", "With a U, an order of the d orbitals can distort a crystal far more than it really does."], "caution": "The crystal's structure or ground state is in some doubt; see the notes after the results.", "structure": {"cell": {"a": 6.141, "b": 6.184, "c": 9.442, "alpha": 80.59, "beta": 80.26, "gamma": 68.51}, "sites": [["Cs", "1a", 0, 0, 0], ["Co", "1b", 0, 0, 0.5], ["Fe", "2i", 0.396, 0.3968, 0.301], ["Cl", "2i", 0.2077, 0.7161, 0.6908], ["Cl", "2i", 0.2351, 0.2358, 0.5053], ["Cl", "2i", 0.2826, 0.7908, 0.308], ["Cl", "2i", 0.3291, 0.3243, 0.0926]], "relaxed_in": "r²SCAN+U+rVV10 (U = 2.3 eV on Co and 2.5 eV on Fe)", "starting_structure": "a calculated one from the Alexandria database"}, "values": {"mean_charges_e": {"Cs": 0.89, "Co": 1.29, "Fe": 1.49, "Cl": -0.64}, "mean_basin_volumes_Å3": {"Cs": 38.1, "Co": 10.5, "Fe": 12.2, "Cl": 30.5}}, "ground_state": {"method": "r²SCAN+U+rVV10", "program": "our DFT code", "energy_above_hull_meV_per_atom": 94, "magnetic_order": "ferrimagnetic", "kind_of_order_is_decided_in_this_method": false}, "notes_on_the_results": {"notes": ["The basins leave out 3% of the cell, where the density is under 0.001 electrons per bohr³.", "The remaining notes are on the crystal's structure and ground state.", "The crystal's relaxation began in space group C2/m with 12 atoms in the primitive cell, and didn't keep that symmetry.", "The magnetic order is undecided, since the lowest states are too close to rank with confidence.", "The ground state's Fermi level lies about 0.2 eV above a gap of about 1.2 eV, with 1 electron between them for every 12 atoms, and about 0.1 eV below a gap of about 1.5 eV, with 1 hole between them for every 12 atoms.", "The crystal comes out as a metal with its U, which suits insulators: a U favours moments, and an order of charges or orbitals that would open a gap can be missed."]}, "run_times": {"this_property": ["Our DFT code, r²SCAN+U+rVV10 single point with Bader charges (12 atoms, 320 k-points, spin-polarised): 2.9 min on 16 vCPUs (Intel Xeon)."]}}